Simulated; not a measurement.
{"material": "amorphous Si₃₃As₉Te₅₈", "nominal_atomic_percent": {"As": 9.0, "Si": 33.0, "Te": 58.0}, "how_its_cells_were_made": "A learned potential (a NEP) cooled 6 melts of about 99 atoms (starting temperature 1200 K) at 0.7 K/ps, under 0.3 GPa, and another, PET-MAD, annealed them. VASP, in r²SCAN+rVV10 without spin, then relaxed each glass's atoms and volume at 0 K. The melts were cooled under a load, which was chosen to bring six trial glasses near their measured densities. So fast a quench leaves more disorder than a real glass has, and the composition may really crystallise or unmix.", "cell": "Number 6 of 6. One cell's values scatter about the glass's.", "atoms_in_the_cell": {"As": 10, "Si": 33, "Te": 59}, "structure": {"method": "A learned potential's quench, last relaxed in r²SCAN+rVV10 by our DFT code.", "cubic_cell_side_angstrom": 15.177, "positions_angstrom": {"As": [[11.04, 6.19, 0.77], [10.57, 2.04, 9.18], [0.36, 1.1, 7.21], [3.63, 1.65, 13.88], [9.31, 14.85, 1.6], [9.23, 3.31, 7.55], [0.61, 1.62, 10.86], [3.97, 3.82, 1.08], [14.09, 0.78, 9.22], [12.83, 9.46, 5.28]], "Si": [[11.06, 13.72, 9.79], [11.15, 7.36, 2.86], [6.04, 8.56, 7.43], [12.77, 2.82, 8.78], [2.48, 5.11, 14.89], [9.9, 4.27, 1.57], [2.01, 15.04, 10.13], [11.97, 1.52, 15.12], [15.08, 0.79, 12.99], [1.93, 4.18, 5.69], [8.64, 8.58, 4.8], [0.26, 3.47, 7.16], [8.34, 4.88, 3.21], [2.34, 2.9, 2.59], [1.04, 8.32, 13.62], [13.48, 14.25, 13.07], [15.14, 10.08, 5.53], [7.67, 1.37, 2.09], [3.38, 10.37, 4.88], [9.3, 7.2, 14.67], [13.87, 12.08, 12.24], [7.39, 13.81, 0.57], [6.56, 8.08, 4.0], [6.87, 5.55, 9.67], [6.74, 11.42, 13.57], [7.24, 2.32, 8.46], [7.09, 14.33, 9.31], [0.98, 11.82, 11.66], [1.67, 0.57, 14.59], [13.09, 10.36, 13.66], [6.65, 6.38, 2.42], [9.99, 9.22, 13.69], [2.86, 12.65, 12.92]], "Te": [[9.09, 13.45, 3.79], [14.95, 9.78, 0.09], [2.42, 3.72, 12.76], [9.53, 5.66, 12.61], [11.17, 15.09, 7.65], [8.34, 9.68, 7.04], [1.24, 9.32, 11.3], [9.82, 1.45, 13.67], [10.06, 9.65, 3.02], [5.83, 6.6, 5.87], [0.14, 5.61, 0.59], [0.03, 12.62, 5.36], [7.59, 2.71, 4.25], [6.92, 0.28, 7.03], [8.05, 3.13, 0.18], [13.5, 7.32, 3.54], [7.29, 1.24, 10.75], [12.82, 14.33, 0.34], [6.86, 7.38, 0.11], [0.73, 1.2, 1.69], [4.26, 5.78, 2.83], [7.41, 13.83, 13.21], [7.46, 11.3, 0.8], [3.44, 2.29, 4.8], [3.31, 7.5, 14.43], [5.57, 0.05, 1.72], [12.52, 11.68, 10.12], [0.44, 9.24, 7.88], [11.71, 0.27, 11.62], [4.02, 10.11, 7.33], [13.0, 8.29, 7.63], [14.9, 6.26, 13.09], [9.21, 5.65, 8.72], [5.1, 12.88, 9.64], [1.54, 8.95, 3.92], [11.98, 8.47, 12.34], [5.34, 10.19, 3.32], [1.21, 12.76, 9.35], [0.6, 5.2, 8.97], [5.33, 3.96, 8.47], [4.41, 10.66, 12.89], [5.73, 7.79, 9.8], [2.89, 0.69, 7.94], [8.83, 12.59, 9.85], [13.1, 4.69, 10.34], [11.91, 13.22, 3.95], [9.81, 6.2, 4.86], [6.95, 4.83, 12.12], [13.61, 2.74, 13.7], [11.01, 11.19, 14.9], [2.78, 12.78, 4.56], [12.1, 12.08, 6.41], [11.59, 2.54, 2.26], [0.67, 4.54, 3.52], [2.28, 13.36, 0.06], [7.95, 9.65, 12.25], [2.61, 6.16, 6.97], [13.05, 3.52, 6.34], [4.04, 14.74, 11.76]]}}, "density": {"method": "The volume that VASP's r²SCAN+rVV10 gave after the learned potential's quench.", "known_error": "It was about 4% under the measured density in 32 chalcogenide glasses and films.", "g_per_cm3": 4.37}, "thermal_conductivity": {"method": "Calculated by the harmonic theory of Allen and Feldman, in r²SCAN+rVV10 without spin, by our plane-wave PAW DFT code. That relaxed the cell's atoms again at its volume, to 0.003 eV/Å, and found its force constants by perturbation theory, at 300 eV and Γ. They were interpolated to 4×4×4 wavevectors. The long-ranged forces of the Born charges are left out in this cell, where the filled and empty levels at that k-point, which may be a defect's, lie within 0.5 eV, and the levels there are smeared by 0.05 eV. A mode's diffusivity sums its couplings to the others by the heat flux, and we gave that sum's delta function a Gaussian's standard deviation of 0.36 meV, which is four spacings of the lower half of the modes. The modes have Bose–Einstein statistics, and the structure is frozen at every temperature. Anharmonicity, the long free paths of sound waves, any electrons' heat and a film's interfaces are left out.", "known_error": "It usually reads low, and it failed its check on changes. For about 35 chalcogenide glasses and films at room temperature, it gave a median of about 0.75 of the measured value, and 0.6 to 1.15 for eight in ten. Most bulk selenides read about 0.7, as did Ge₂Sb₂Te₅, the best-measured film, while one laboratory's films and two Te-rich glasses mostly read high. It followed the changes among bulk Ge–Ga–Se glasses, but among like tellurides it did worse than assuming none. Other temperatures are unchecked, and many such glasses soften or crystallise below 600 K.", "at_300_k_w_per_m_k": 0.121, "along_x_y_and_z_at_300_k_w_per_m_k": [0.126, 0.126, 0.11], "by_temperature_w_per_m_k": {"100 K": 0.108, "150 K": 0.114, "200 K": 0.118, "250 K": 0.119, "300 K": 0.121, "400 K": 0.122, "500 K": 0.122, "600 K": 0.123}}, "run_times": ["r²SCAN+rVV10 relaxation, perturbation theory and Allen–Feldman sums in our DFT code (102 atoms): 2,397 s on 16 vCPUs (AMD EPYC)."]}